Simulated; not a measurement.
{"formula": "Li4Tm3ScSe8", "space_group": "R-3m", "property": "relaxed structure and formation energy", "method": {"name": "r²SCAN", "program": "our DFT code", "known_error": "On compounds of trivalent lanthanides with 4f in the core in our tests, it missed measured volumes by 1.5% and five formation enthalpies by 0.1 eV per atom on average. Its competing phases and elements may have used any of our builds. Put on one zero, their energies agreed within 0.13 meV per atom in nine of ten, but about one magnetic run in fifty ended in another state."}, "notes": ["A learned potential took the relaxation's first steps, and DFT finished it. No distortion of lower symmetry was looked for, except any that an order of spins or orbitals brings, so the crystal may be unstable against one.", "The hull is built from a list of measured and predicted phases of these elements, in the same method. Most of those were relaxed by a learned potential and then loosely by DFT, which in a few left the potential's cell as it was.", "A label such as Li1 counts that element's sites, in the structure's order.", "The formation energy is relative to bcc Li, hcp Tm (taken without spin, though weak 5d moments would lower that metal by about 25 meV per atom in r²SCAN with 4f frozen), hcp Sc (ferromagnetic in r²SCAN, unlike the real metal; the moments lower that metal by about 40 meV per Sc atom) and trigonal Se.", "Our list of phases has no other structure of this formula, so none was compared.", "Tm is calculated as trivalent, with its 4f electrons held in the core, so their moment and levels are left out. Its PAW file is pslibrary's, regenerated with an added f projector that was set by agreement with VASP.", "Holding 4f in the core leaves false steps in formation energy from one lanthanide to the next. The energy above the hull mostly cancels these steps. A frozen 4f shell overstates the lanthanides' contraction. In our r²SCAN tests against measured cells, insulators' volumes were typically 2% too large with Pr or Nd and 1 to 2% too small with Dy to Tm, against 0.5% too large with Y, La or Lu. Tm's empty 4f level may really lie below the conduction band, and narrow the gap.", "The gap in r²SCAN is typically 20 to 30% too narrow, by our tests."], "caution": "Some of these results are doubtful; see the notes after them.", "values": {"formation_energy_eV_per_atom": -1.924, "energy_above_hull_meV_per_atom": 4, "band_gap_eV": 1.86, "density_g_per_cm3": 5.72, "volume_Å3_per_atom": 21.98, "magnetic_order_without_4f_moments": "none", "dimensions_of_bonding": 3, "is_polar": false, "nearest_neighbours_Å": {"Sc–Se": 2.74, "Li–Se": 2.8, "Tm–Se": 2.8}, "neighbours": {"Li1": "6 Se at 2.86 Å [LiSe₆ octahedron]", "Li2": "6 Se at 2.80 Å [LiSe₆ octahedron]", "Tm": "6 Se (2 at 2.80 and 4 at 2.81 Å) [TmSe₆ octahedron]", "Sc": "6 Se at 2.74 Å [ScSe₆ octahedron]", "Se1": "3 Li at 2.80 Å and 3 Tm at 2.80 Å", "Se2": "1 Sc at 2.74 Å, 3 Li (2 at 2.80 and 1 at 2.86 Å) and 2 Tm at 2.81 Å"}, "shortest_distances_of_other_pairs_Å": {"Li–Tm": 3.96, "Li–Sc": 3.96, "Li–Li": 3.97, "Tm–Tm": 3.97, "Tm–Sc": 3.97}, "lowest_mixture_of_other_formulas": [{"formula": "LiTmSe2", "space_group": "R-3m", "share_of_atoms": 0.75, "formation_energy_eV_per_atom": -1.961, "structure_is_by_analogy": true}, {"formula": "LiScSe2", "space_group": "R-3m", "share_of_atoms": 0.25, "formation_energy_eV_per_atom": -1.831, "structure_is_by_analogy": true}], "energy_above_that_mixture_meV_per_atom": 4}, "structure": {"cell": {"a": 7.934, "c": 19.357}, "sites": [["Li", "3a", 0, 0, 0], ["Li", "9e", 0.5, 0, 0], ["Tm", "9d", 0.5, 0, 0.5], ["Sc", "3b", 0, 0, 0.5], ["Se", "6c", 0, 0, 0.25], ["Se", "18h", 0.1629, 0.8371, 0.5819]], "relaxed_in": "r²SCAN", "before_relaxation": {"source": "a calculated one from the Alexandria database", "space_group": "R-3m", "cell": {"a": 7.965, "c": 19.411}, "sites": [["Li", "3a", 0, 0, 0], ["Li", "9e", 0.5, 0, 0], ["Tm", "9d", 0.5, 0, 0.5], ["Sc", "3b", 0, 0, 0.5], ["Se", "6c", 0, 0, 0.2507], ["Se", "18h", 0.1627, 0.8373, 0.5824]]}}, "notes_on_the_results": {"notes": ["Through its 6 Se, Li1 shares edges with 6 Li and 6 Tm, and corners with 6 Sc. Through its 6 Se, Li2 shares edges with 6 Li, 4 Tm and 2 Sc, and corners with 6 Tm. Through its 6 Se, Tm shares edges with 6 Li, 4 Tm and 2 Sc, and corners with 6 Li. Through its 6 Se, Sc shares edges with 6 Li and 6 Tm, and corners with 6 Li.", "No moments survive from a start with parallel spins.", "Whether the band gap is direct is left open, since the calculated cell is nearly 4 copies of a smaller one, whose bands it folds together."]}, "run_times": {"relaxation_and_ground_state": ["The learned potential PET-OMat, first guess at the structure, which DFT may not use (16 atoms): 9 s on 4 vCPUs (Intel Xeon).", "Our DFT code, r²SCAN single point, 2 runs (16 atoms): 7 s (3×3×3 k-mesh, spin-polarised) and 8 s (5×5×5 k-mesh) on 4 vCPUs (AMD EPYC).", "Our DFT code, r²SCAN relaxation (16 atoms, 3×3×3 k-mesh, 5 steps): 6 s on 4 vCPUs (AMD EPYC).", "Our DFT code, r²SCAN single point with band energies (16 atoms, 3×3×3 k-mesh, bands at 39 k-points): 10 s on 16 vCPUs (Intel Xeon).", "Our DFT code, r²SCAN single point with band energies (16 atoms, 3×3×3 k-mesh, bands at 11 k-points): 6 s on 4 vCPUs (AMD EPYC).", "Together these used 5.1 vCPU-minutes."]}}